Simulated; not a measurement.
{"formula": "Sc4ZnC2S", "space_group": "P-6m2", "property": "relaxed structure and formation energy", "method": {"name": "r²SCAN", "program": "dft", "known_error": "On alloys and other crystals with few anions or none in our tests, it missed measured formation enthalpies by 0.05 eV per atom and volumes by 1.5% on average. Its competing phases and elements may have used any of our builds. Put on one zero, their energies agreed within 0.13 meV per atom in nine of ten, but about one magnetic run in fifty ended in another state."}, "notes": ["A learned potential took the relaxation's first steps, and DFT finished it. No distortion of lower symmetry was looked for, except any that an order of spins or orbitals brings, so the crystal may be unstable against one.", "The hull is built from a list of measured and predicted phases of these elements, in the same method. Most of those were relaxed by a learned potential and then loosely by DFT, which in a few left the potential's cell as it was.", "In our tests the cohesive energies of 22 transition metals missed by 0.4 eV per atom on average, and a compound carries its elements' errors in proportion.", "The states at the Fermi level are averaged over about 0.1 eV.", "A label such as Sc1 counts that element's sites, in the structure's order.", "Our list of phases has no other structure of this formula, so none was compared.", "r²SCAN can give a metal moments that are too large, or that the real one lacks, and can choose the wrong order."], "caution": "Some of these results are doubtful; see the notes after them.", "values": {"formation_energy_eV_per_atom": -0.99, "energy_above_hull_meV_per_atom": 82, "cohesive_energy_eV_per_atom": 5.46, "band_gap_eV": 0.0, "states_at_fermi_level_per_eV_per_atom": 0.18, "unenhanced_sommerfeld_coefficient_mJ_per_K2_per_mol_of_atoms": 0.43, "density_g_per_cm3": 3.85, "volume_Å3_per_atom": 16.26, "magnetic_order": "antiferromagnetic", "kind_of_order_is_decided_in_this_method": false, "net_moment_μB_per_formula_unit": 0.0, "dimensions_of_bonding": 3, "is_polar": false, "nearest_neighbours_Å": {"Sc–C": 2.3, "Sc–S": 2.64, "Sc–Zn": 3.02}, "neighbours": {"Sc1": "3 C at 2.33 Å, 3 S at 2.64 Å and 10 Sc (3 at 3.13, 6 at 3.40 and 1 at 3.52 Å) [ScC₃S₃ octahedron, angles 80 to 94°]", "Sc2": "3 C at 2.30 Å, 3 Zn at 3.02 Å and 9 Sc (3 at 3.13 and 6 at 3.40 Å)", "Zn": "6 Sc at 3.02 Å", "C": "6 Sc (3 at 2.30 and 3 at 2.33 Å)", "S": "6 Sc at 2.64 Å"}, "shortest_distances_of_other_pairs_Å": {"Zn–Zn": 3.4}, "lowest_mixture_of_other_formulas": [{"formula": "Sc2CS", "space_group": "R-3m", "share_of_atoms": 0.333, "formation_energy_eV_per_atom": -1.551, "structure_is_from": "Alexandria"}, {"formula": "Sc3Zn3C", "space_group": "Fd-3m", "share_of_atoms": 0.292, "formation_energy_eV_per_atom": -0.561, "structure_is_from": "Alexandria"}, {"formula": "Sc6C3S2", "space_group": "C2/m", "share_of_atoms": 0.229, "formation_energy_eV_per_atom": -1.3, "structure_is_from": "Alexandria"}, {"formula": "Sc4C3", "space_group": "I-43d", "share_of_atoms": 0.146, "formation_energy_eV_per_atom": -0.641, "structure_is_from": "the Materials Project"}], "energy_above_that_mixture_meV_per_atom": 82}, "structure": {"cell": {"a": 3.401, "c": 12.983}, "sites": [["Sc", "2g", 0, 0, 0.3643], ["Sc", "2h", "1/3", "2/3", 0.1767], ["Zn", "1a", 0, 0, 0], ["C", "2i", "2/3", "1/3", 0.2683], ["S", "1d", "1/3", "2/3", 0.5]], "relaxed_in": "r²SCAN", "before_relaxation": {"source": "a calculated one from the Open Quantum Materials Database", "space_group": "P-6m2", "cell": {"a": 3.4, "c": 13.084}, "sites": [["Sc", "2g", 0, 0, 0.3651], ["Sc", "2h", "1/3", "2/3", 0.1786], ["Zn", "1a", 0, 0, 0], ["C", "2i", "2/3", "1/3", 0.2689], ["S", "1d", "1/3", "2/3", 0.5]]}}, "notes_on_the_results": {"notes": ["Through its 3 C and 3 S, Sc1 shares a face with 1 Sc, edges with 9 Sc, and corners with 9 Sc (Sc–C/S–Sc 136 to 179°). Through its 3 C, Sc2 shares edges with 3 Sc, and corners with 9 Sc (Sc–C–Sc 96 to 179°). That count leaves out Zn.", "The formation energy is relative to hcp Sc (ferromagnetic in r²SCAN, unlike the real metal; the moments lower that metal by about 40 meV per Sc atom), hcp Zn, graphite and orthorhombic S₈.", "The magnetic order is undecided, since the lowest states are too close to rank with confidence.", "Its electrons could fill whole bands, but these overlap the next by at least 1.18 eV."]}, "run_times": {"relaxation_and_ground_state": ["The learned potential PET-MAD, first guess at the structure, which DFT may not use (8 atoms): 12 s on 4 vCPUs (AMD EPYC).", "r²SCAN single point, 5 runs (8 atoms): from 8 s (432 k-points, light settings) to 47 s (900 k-points, spin-polarised) on 4 vCPUs (AMD EPYC), summing to 1.7 min.", "r²SCAN single point, 6 runs (spin-polarised): from 17 s (16 atoms, 288 k-points, light settings) to 46 s (32 atoms, 108 k-points, light settings) on 16 vCPUs (AMD EPYC), summing to 2.5 min.", "r²SCAN relaxation (8 atoms, 363 k-points, spin-polarised, 5 steps): 13 s on 16 vCPUs (AMD EPYC).", "r²SCAN single point with band energies (16 atoms, 450 k-points, bands at 104 k-points, spin-polarised): 51 s on 16 vCPUs (AMD EPYC).", "Together these used 65 vCPU-minutes."]}}